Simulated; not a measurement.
{"fragment": "SiI3CH3", "formula": "SiCH3I3", "face": "HfSi(210)", "about": "Part of a network of reactions for the thermal atomic layer deposition of HfSi on itself. The slab was cut from the crystal at rev-vdW-DF2's lattice (a = 6.878, b = 3.778, c = 5.234 Å), and is 6.0 Å thick, with its lowest 42% of atoms held and Si outermost. In rev-vdW-DF2 it had the lowest surface energy of 39 endings of 9 low-index faces that aren't polar, each in its smallest cell, at chemical potentials midway between those of the film's equilibria with its two neighbouring solids. In rev-vdW-DF2's tests of this slab with Cl, CO and an adatom, a finer k-mesh than the energies' moved an energy of adsorption by up to 0.004 eV (0.2%), a wider cell (where the site was the same) by 0.009 eV (0.5%), and more held layers by 0.07 eV (4.1%), where the percentages are of those energies' mean size.", "method": "Plane-wave PAW DFT. rev-vdW-DF2 made the structures and vibrations, from starts that learned potentials proposed, and r²SCAN+rVV10, optB88-vdW and RPBE are single points on those structures. optB88-vdW is close kin to rev-vdW-DF2, so their agreement shows little, and RPBE has no dispersion, so it binds large fragments too weakly. A star marks what is adsorbed. Each fragment is alone in its cell on a clean face, where a film that grows is crowded and rough. Energies are electronic, with no zero-point energy unless they say so. The slab is Hf24Si24, with its lowest 20 atoms held, in a cell of 1.07 nm² by 25 Å, with a dipole correction. Its k-mesh is 2×2 shifted for structures and 3×3 for energies, which are extrapolated from a Gaussian smearing of 0.2 eV. Each energy had a search for lower electronic states. rev-vdW-DF2's also tested for a magnet, and the other methods have spin only where it found one. Free molecules and solids were relaxed in rev-vdW-DF2 too, in cells and meshes of their own, and each method has one cutoff for them and the slab. Atoms count as bonded within 1.22 times the sum of their covalent radii plus 0.1 Å, and hollows of different stacking aren't told apart. Wavenumbers are with the slab held still, so by the reduced mass the stretch of a bond to one of its atoms is too low, by up to about half where that atom is much the lighter.", "search": "The learned potential PET-MAD relaxed 112 starts, which were made by bringing the free molecule down onto the face, and as that could put its centre on the slab, 72 more that were docked. It then tried 96 changes to the lowest. Another learned potential relaxed 144 more starts. DFT relaxed 4 of the proposed structures.", "known_errors": ["Against 9 binding energies of H, O and small molecules on Ru, Rh and Ir, derived from measurements, the mean absolute error was 0.33 eV (29% of the mean size) in rev-vdW-DF2, 0.49 (43%) in r²SCAN+rVV10, 0.33 (29%) in optB88-vdW and 0.29 (25%) in RPBE. In rev-vdW-DF2, all of them were too strong. RPBE's error is mostly that of NH₃ and two alkanes, which it binds too weakly or not at all. In rev-vdW-DF2, 7 differences between them of over 0.2 eV (0.61 on average) were 25% off, and 100% had the right sign. So rev-vdW-DF2 missed our pass mark (0.2 eV and 25%, with differences under 50% off and 85% right in sign). Trends between faces are barely tested. No measured case had a halogen, a precursor or a large ligand, or was on Mo or a compound.", "A random 75 early fragments were searched again, about three times as hard and from another seed. In rev-vdW-DF2 that found a state over 0.1 eV lower (3% of a mean formation energy) in 6 of them, by at most 0.8 eV. The larger ones among them had had about 50 to 65 starts on PET-MAD, where later ones have 112."], "first_starts_that_became_something_else_on_PET-MAD": {"SiI2CH3* + I*": 22, "SiICH3* + 2 I*": 7, "SiCH3* + 3 I*": 1}, "adsorption_energy_eV": {"reaction": "SiI3CH3(g) → SiI3CH3*", "rev-vdW-DF2": -2.4, "r²SCAN+rVV10": -2.37, "optB88-vdW": -2.44, "RPBE": -0.77, "range": "1.67 eV, 84% of their mean size (0.07 eV without RPBE)", "signs": "agree"}, "formation_energy_eV": {"reaction": "CH4(g) + SiH4(g) + 3 HI(g) → SiI3CH3* + 4 H2(g)", "rev-vdW-DF2": -4.36, "r²SCAN+rVV10": -4.41, "optB88-vdW": -4.45, "RPBE": -2.36, "range": "2.09 eV, 54% of their mean size (0.09 eV without RPBE)", "signs": "agree"}, "desorption": {"about": "Whole, by detailed balance with an ideal gas, assuming that every collision sticks with no barrier, on 15 sites a nm². It may react sooner. The adsorbate's atoms vibrate harmonically on a rigid slab, with imaginary modes and those under 50 cm⁻¹ raised to that, which understates the entropy of what is loosely bound.", "°C": [200, 300, 400], "rev-vdW-DF2_zero_point_change_on_adsorbing_eV": -0.01, "free_energy_of_adsorption_at_10_Pa_eV": {"rev-vdW-DF2": [-1.07, -0.8, -0.54], "r²SCAN+rVV10": [-1.04, -0.77, -0.51], "optB88-vdW": [-1.1, -0.84, -0.58], "RPBE": [0.57, 0.83, 1.09]}, "log10_rate_constant_per_s": {"rev-vdW-DF2": [-7.8, -3.5, -0.5], "r²SCAN+rVV10": [-7.5, -3.3, -0.3], "optB88-vdW": [-8.2, -3.8, -0.8], "RPBE": [9.6, 10.9, 11.7], "range": [17.8, 14.7, 12.5], "range_without_RPBE": [0.7, 0.5, 0.5]}}, "in_rev-vdW-DF2": {"bonded": "Si to 1 Si; I to 1 Hf (×2); I to 2 Hf", "bonds_to_the_slab_Å": {"Si5–Si(s)": [2.45], "I6–Hf(s)": [3.06], "I7–Hf(s)": [2.94], "I8–Hf(s)": [3.05, 3.15]}, "own_bonds_Å": {"C1–H2": 1.1, "C1–H3": 1.1, "C1–H4": 1.1, "C1–Si5": 1.9, "Si5–I6": 2.66, "Si5–I7": 2.71, "Si5–I8": 2.97}, "bader_charge_e": -0.88, "bader_charges_e": {"C1": -0.69, "H2": 0.03, "H3": 0.03, "H4": 0.03, "Si5": 1.14, "I6": -0.44, "I7": -0.47, "I8": -0.5}, "work_function_eV": {"clean": 4.4, "with_it": 4.18}, "d_band_centre_of_the_bonded_atoms_when_clean_eV": 1.39, "largest_move_of_a_slab_atom_Å": 0.24, "wavenumbers_cm-1": "27 39 47 56 67 80 83 90 99 108 117 169 186 248 273 644 734 772 1211 1389 1395 2943 3023 3046", "poses_and_their_eV_above_it_on_the_structures_mesh": [["Si to 1 Si; I to 1 Hf (×2); I to 2 Hf", 0.0], ["Si to 1 Si; I to 2 Hf (×2); I to 1 Hf", 0.22], ["Si to 1 Hf; I to 2 Hf (×2)", 0.36]], "structure_Å": "C1 0.00 0.00 4.15; H2 -0.20 -1.08 4.11; H3 0.86 0.17 4.81; H4 -0.89 0.51 4.54; Si5 0.39 0.58 2.38; I6 0.65 3.23 2.55; I7 3.01 -0.08 2.54; I8 -2.54 0.69 1.93; Si(s) 0.22 -0.30 0.09; Hf(s) 0.51 4.37 -0.29; Hf(s) 2.96 -0.24 -0.39; Hf(s) -1.65 1.85 -0.86; Hf(s) -2.30 -1.33 -0.34"}, "doubts": ["Some of these results are doubtful; see the notes after them."], "notes_on_the_results": {"doubts": ["In DFT 1 of its 4 starts didn't stay whole, and the lowest of those became SiI2CH3* + I*, so this minimum may be a high and short-lived one, whose energy is no guide to how strongly the face binds it."]}, "run_times": ["a search for a fragment's poses with the learned potential PET-MAD (56 atoms): 623 s on 16 vCPUs (AMD EPYC).", "relaxations with a learned potential, and not DFT (56 atoms): 20 s on one shared H100.", "rev-vdW-DF2 relaxation of a slab, 5 runs (48 to 56 atoms): 69 to 340 s each on 16 vCPUs (AMD EPYC, Intel Xeon).", "rev-vdW-DF2 single point on a slab, with a search for lower electronic states, 3 runs (48 to 56 atoms): 46 to 428 s each on 16 vCPUs (AMD EPYC, Intel Xeon).", "r²SCAN+rVV10 single point on a slab, with a search for lower electronic states, 2 runs (48 to 56 atoms): 94 to 500 s each on 16 vCPUs (AMD EPYC, Intel Xeon).", "optB88-vdW single point on a slab, with a search for lower electronic states, 2 runs (48 to 56 atoms): 55 to 82 s each on 16 vCPUs (AMD EPYC, Intel Xeon).", "RPBE single point on a slab, with a search for lower electronic states, 2 runs (48 to 56 atoms): 33 s each on 16 vCPUs (AMD EPYC).", "rev-vdW-DF2 force constants of an adsorbate by finite differences in the DFT code, 2 runs (56 atoms): 342 to 1,023 s each on 16 vCPUs (AMD EPYC, Intel Xeon)."]}